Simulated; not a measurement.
{"formula": "C16H10CdCl2N10S2", "space_group": "P-1", "property": "electronic permittivity and Born charges", "method": {"name": "HSE06 perturbation theory, with the ions held, on the structure from r²SCAN+rVV10", "program": "dft", "known_error": "In our tests of HSE06 on 19 crystals without moments, the electronic permittivity was typically 2% from the measured one, and at worst 35% too low, but no tested crystal was molecular or hydrogen-bonded."}, "notes": ["The indices and the reflectance, at normal incidence, hold well below the gap and above the vibrations, and the polarisability is by Clausius and Mossotti's relation. A single permittivity is a mean over directions, and the single index and the reflectance follow from the mean electronic permittivity. The principal indices are listed lowest first, and the birefringence is their spread.", "Tensors have x along a and y in the plane of a and b, and a Born tensor is that of the atom at its site's listed position, with a row for each direction of the field. An element's sites are numbered in the structure's order.", "The structure's stability wasn't tested in HSE06.", "The remaining notes are on the crystal's structure and ground state.", "The gap in r²SCAN+rVV10 is typically 20 to 30% too narrow, by our tests."], "values": {"electronic_permittivity": 2.9, "refractive_index": 1.7, "principal_refractive_indices": [1.503, 1.761, 1.83], "birefringence": 0.327, "reflectance_below_the_gap": 0.068, "electronic_polarisability_Å3_per_formula_unit": 47.2, "electronic_permittivity_tensor": [[3.07, 0.47, 0], [0.47, 2.54, 0.08], [0, 0.08, 3.1]], "born_charges_e": [{"site": "Cd", "mean": 2.79, "tensor": [[3.23, -0.21, 0.33], [0.1, 2.21, 0.21], [-0.5, -0.15, 2.95]]}, {"site": "C1", "mean": 0.58, "tensor": [[0.15, 0.05, 0.02], [0, 0.17, 0.07], [0.07, 0.04, 1.4]]}, {"site": "C2", "mean": -0.38, "tensor": [[-0.64, -0.35, 0.16], [-0.41, -0.35, 0.11], [-0.21, -0.17, -0.14]]}, {"site": "C3", "mean": 0.86, "tensor": [[0.35, 0.13, 0.28], [0.02, 0.38, 0.28], [0.08, 0.11, 1.85]]}, {"site": "C4", "mean": 0.26, "tensor": [[0.31, 0.17, 0.06], [0.24, 0.11, 0.14], [0.04, 0.13, 0.36]]}, {"site": "C5", "mean": 0.86, "tensor": [[1.49, 0.99, 0.1], [1.03, 0.79, 0.08], [0.39, 0.27, 0.3]]}, {"site": "C6", "mean": -0.37, "tensor": [[-0.16, -0.05, -0.11], [-0.02, -0.16, -0.19], [0.22, 0.08, -0.78]]}, {"site": "C7", "mean": 0.29, "tensor": [[0.51, 0.27, -0.01], [0.23, 0.24, -0.06], [-0.09, -0.09, 0.1]]}, {"site": "C8", "mean": 0.9, "tensor": [[2.16, 1.14, -0.8], [0.83, 0.37, -0.29], [-0.64, -0.34, 0.15]]}, {"site": "N1", "mean": -0.96, "tensor": [[-0.8, -0.12, -0.06], [-0.17, -0.57, -0.07], [-0.35, -0.21, -1.52]]}, {"site": "N2", "mean": -0.59, "tensor": [[-0.16, -0.08, -0.14], [-0.04, -0.11, -0.11], [-0.08, -0.06, -1.5]]}, {"site": "N3", "mean": -0.72, "tensor": [[-0.73, -0.35, -0.22], [-0.29, -0.55, -0.19], [-0.17, -0.15, -0.88]]}, {"site": "N4", "mean": -0.4, "tensor": [[-0.4, -0.1, 0.1], [-0.06, -0.33, 0.06], [0.52, 0.32, -0.48]]}, {"site": "N5", "mean": -1.35, "tensor": [[-2.32, -0.87, 0.23], [-0.68, -0.9, 0.04], [0.36, 0.18, -0.85]]}, {"site": "H1", "mean": 0.23, "tensor": [[0.18, 0.03, 0.09], [0.03, 0.2, 0.1], [0.06, 0.08, 0.32]]}, {"site": "H2", "mean": 0.24, "tensor": [[0.27, 0.02, -0.04], [0.02, 0.23, 0], [-0.05, -0.01, 0.21]]}, {"site": "H3", "mean": 0.13, "tensor": [[0.07, -0.03, 0.03], [-0.04, 0.13, -0.02], [0.07, 0, 0.21]]}, {"site": "H4", "mean": 0.21, "tensor": [[0.26, 0.03, -0.07], [0.04, 0.21, -0.05], [-0.08, -0.04, 0.15]]}, {"site": "H5", "mean": 0.2, "tensor": [[0.16, 0.01, 0.08], [-0.01, 0.15, 0.01], [0.13, 0.04, 0.3]]}, {"site": "S", "mean": -0.92, "tensor": [[-1.5, -0.28, 0.3], [-0.26, -0.67, 0.08], [0.2, 0.08, -0.61]]}, {"site": "Cl", "mean": -0.45, "tensor": [[-0.82, -0.48, -0.18], [-0.52, -0.46, -0.1], [-0.21, -0.16, -0.07]]}]}, "structure": {"cell": {"a": 5.709, "b": 7.663, "c": 12.187, "alpha": 107.05, "beta": 90.59, "gamma": 90.99}, "sites": [["Cd", "1a", 0, 0, 0], ["C", "2i", 0.0069, 0.1286, 0.2823], ["C", "2i", 0.0314, 0.394, 0.7127], ["C", "2i", 0.0689, 0.7914, 0.5085], ["C", "2i", 0.1655, 0.7196, 0.3127], ["C", "2i", 0.1673, 0.4044, 0.6207], ["C", "2i", 0.2198, 0.8158, 0.4258], ["C", "2i", 0.2993, 0.0348, 0.7726], ["C", "2i", 0.4993, 0.7625, 0.957], ["N", "2i", 0.1056, 0.9682, 0.8119], ["N", "2i", 0.1156, 0.8811, 0.626], ["N", "2i", 0.1226, 0.3149, 0.5122], ["N", "2i", 0.3125, 0.9855, 0.6601], ["N", "2i", 0.3229, 0.1848, 0.0708], ["H", "2i", 0.0789, 0.4727, 0.7996], ["H", "2i", 0.1696, 0.204, 0.287], ["H", "2i", 0.2774, 0.7309, 0.2438], ["H", "2i", 0.3736, 0.9035, 0.4479], ["H", "2i", 0.4309, 0.1201, 0.8283], ["S", "2i", 0.2532, 0.6905, 0.9972], ["Cl", "2i", 0.414, 0.547, 0.6488]], "relaxed_in": "r²SCAN+rVV10", "starting_structure": "a measured one from the Crystallography Open Database"}, "ground_state": {"method": "r²SCAN+rVV10", "program": "dft", "energy_above_hull_meV_per_atom": 308, "magnetic_order": "none"}, "notes_on_the_results": {"notes": ["The remaining notes are on the crystal's structure and ground state.", "Its volume ends 5% smaller than in the measured structure from which it began. The calculation leaves out thermal and zero-point expansion."]}, "run_times": {"this_property": ["HSE06 single point (41 atoms, 12 k-points): 31 s on 16 vCPUs (Intel Xeon).", "HSE06 DFPT permittivity and Born charges with their ground state (41 atoms, 12 k-points, further k-points of its own for the field's response): 58 s on 32 vCPUs (AMD EPYC).", "Together these used 39 vCPU-minutes."]}}